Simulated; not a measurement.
{"formula": "IrAg2Sn8", "space_group": "P-1", "property": "electric field gradients and quadrupole couplings", "method": {"name": "r²SCAN", "program": "dft", "known_error": "These runs use's own PAW data, which differ from the ground state's."}, "notes": ["The gradients are for atoms at rest. Vzz is the tensor's principal value of largest size. A coupling is the size of eQVzz/h, for the isotope's tabulated quadrupole moment Q (Stone, IAEA, INDC(NDS)-0833, 2021). A site's number counts its element's sites in the structure's order.", "Spin–orbit coupling is left out, which can move the gradients at and beside Ir and Sn. In our tests it moved some heavy elements' by next to nothing, and Bi's in Bi₂Se₃ by over half.", "The remaining notes are on the crystal's structure and ground state.", "r²SCAN puts grey tin, the reference for Sn, about 0.1 eV per atom too far below white tin, the metal (against the real difference in Mehl et al., arXiv:2010.07168). So a metal's formation energy can be about 0.1 eV too high for each Sn atom, as our fit to measured intermetallics also finds, with a wide scatter. That changes its energy above the hull only where elemental Sn is a competing phase."], "caution": "Some of these results are doubtful; see the notes after them.", "values": {"sites": {"Ir": {"Vzz_1e21_V_per_m2": -6.87, "asymmetry": 0.59, "Vzz_axis": "at 27° to its shortest bond (to Sn)", "isotope": "191Ir", "quadrupole_coupling_size_MHz": 136, "highest_NQR_line_MHz": 71.5}, "Ag": {"Vzz_1e21_V_per_m2": 3.54, "asymmetry": 0.35}, "Sn1": {"Vzz_1e21_V_per_m2": 19.3, "asymmetry": 0.78}, "Sn2": {"Vzz_1e21_V_per_m2": -7.71, "asymmetry": 0.97}, "Sn3": {"Vzz_1e21_V_per_m2": -9.79, "asymmetry": 0.9}, "Sn4": {"Vzz_1e21_V_per_m2": 16.0, "asymmetry": 0.79}}}, "structure": {"cell": {"a": 4.605, "b": 7.592, "c": 8.218, "alpha": 81.34, "beta": 88.62, "gamma": 88.57}, "sites": [["Ir", "1a", 0, 0, 0], ["Ag", "2i", 0.4226, 0.1881, 0.4644], ["Sn", "2i", 0.0736, 0.9009, 0.3346], ["Sn", "2i", 0.0885, 0.3613, 0.9059], ["Sn", "2i", 0.4252, 0.5438, 0.3182], ["Sn", "2i", 0.4876, 0.8597, 0.8731]], "relaxed_in": "r²SCAN", "starting_structure": "a calculated one from the Alexandria database"}, "ground_state": {"method": "r²SCAN", "program": "dft", "energy_above_hull_meV_per_atom": 132, "magnetic_order": "none"}, "notes_on_the_results": {"notes": ["At Ir, a coarser mesh of k-points changes the gradient by 7%.", "By Löwdin's projections in the DFT code, Ir's d orbitals hold 8.22 electrons, and dxy + dx²−y² − (dxz + dyz)/2 − dz² is −0.02, with z along the axis of Vzz. These counts move charge from anions to cations, so they compare only between sites with like neighbours, and to about 0.03 electron. A positive imbalance makes Vzz more positive, but uneven p orbitals, which aren't counted, often outweigh it.", "The gradient at Ir is less sure than the known error says.", "At Ag, Sn1, Sn2, Sn3 and Sn4, a coarser mesh of k-points may change the gradient by up to a quarter, or by 0.04 × 10²¹ V/m² where it is small.", "Where the asymmetry is near 1, Vzz's sign and axis say little."]}, "run_times": {"this_property": ["r²SCAN single point with electric field gradients (11 atoms, 672 k-points): 77 s on 16 vCPUs (Intel Xeon).", "r²SCAN single point with electric field gradients on a coarser k-mesh as a check (11 atoms, 330 k-points): 92 s on 4 vCPUs (Intel Xeon).", "r²SCAN single point (11 atoms, 330 k-points): 68 s on 16 vCPUs (Intel Xeon).", "Together these used 45 vCPU-minutes."]}}